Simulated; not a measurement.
{"series": "On fluorides and fluorinated surfaces, Zn(acac)₂ hands one acac to a metal atom, and leaves with one of the surface's halogen atoms", "what_changes": "the surface", "about": "These values are gathered from the members' own records, and the series may have further members that aren't given here. A pair of members is compared in the methods that have both. The methods disagree on it if two put it in opposite orders, each by more than any stated margin, and it's otherwise too close to tell if one is within that margin. Signs are counted likewise. A percentage is null where the mean size is within the margin. Agreement between methods doesn't show that they're right.", "quantities": [{"quantity": "the barrier from the lowest earlier minimum on the surface to the saddle, in eV", "methods_and_checks": ["A model of a step in thermal atomic layer etching. Materials and reagents are varied systematically, so this pair needn't be a known or workable etch. A star marks what is bound to the surface. Each gas is the one written molecule, though some would condense or form dimers, as those of Al and Ga do strongly. Plane-wave PAW DFT on slabs in the DFT code, with no zero-point terms. A learned potential proposed the structures, r²SCAN+rVV10 converged them, and any other method is a single point on those. This sort missed our check against the temperatures at which chlorosilanes begin to exchange Cl for F on fluoride powders, which tests only an order. Over 14 cases, the path's highest point over the free reagent in r²SCAN+rVV10 put 16 of 22 like pairs (73%) in the measured order, where the mark was 75% and chance gives 50%. No other reagent or sort of surface was tested. Si(CH₃)₄, which doesn't react, lay above SiCl₄ on 5 of the 5 fluorides that have both values, where the mark was 5 of 6. No single step's measured barrier was found. RPBE has no dispersion term, so can put a state that dispersion binds, as it does a large adsorbed molecule, far too high. The methods' agreement is therefore also counted without it. A search with twice the effort and another seed led DFT to a highest saddle or a product over 0.1 eV lower in 8 of 28 repeated cases (by up to 1.19 eV), and to another sort of outcome in 3. On bare oxides alone, it found a lower one in 4 of 7. "], "members": [{"member": "LaF₃(0001)", "note": "F* + Zn(acac)₂ → acac* + ZnF(acac). acac is acetylacetonate. Zn goes to a bridging F of the same La atom. The Zn–F bond is already made at the path's start, and its forming may have a barrier. In r²SCAN+rVV10 this path's own products lie 1.7 eV above the saddle.", "r²SCAN+rVV10": 1.04, "HSE06-D3(BJ)": 1.03, "rev-vdW-DF2": 0.97, "RPBE": 1.1, "ωB97M-V": 1.04}, {"member": "LiF(100)", "note": "F* + Zn(acac)₂ → acac* + ZnF(acac). acac is acetylacetonate. Zn goes to a bridging F that isn't bonded to that Li atom. Once the gas had left, the ligand moved to another atom. The path rises with no saddle."}, {"member": "fluorinated wurtzite ZnO(10-10), with 11.9 F per nm²", "note": "F* + Zn(acac)₂ → acac* + ZnF(acac). acac is acetylacetonate. Zn goes to a bridging F of the same Zn atom. The Zn–F bond is already made at the path's start, and its forming may have a barrier. In r²SCAN+rVV10 this path's own products lie 1.0 eV above the saddle. No path was converged up to one of its minima, so a higher saddle may lie there. A second try's path, which wasn't taken, has its top 0.6 eV lower in r²SCAN+rVV10, so there may be an easier way. It's on the prepared surface, which can rebuild to a lower form. Its own record lists a doubt. Its saddle is very loose, or another motion's.", "r²SCAN+rVV10": 0.86, "HSE06-D3(BJ)": 0.84, "rev-vdW-DF2": 0.83, "RPBE": 0.75}, {"member": "fluorinated β-Ga₂O₃(010), with 11.6 F per nm²", "note": "F* + Zn(acac)₂ → acac* + ZnF(acac). acac is acetylacetonate. Zn goes to a terminal F that isn't bonded to that Ga atom. It's on the prepared surface, which can rebuild to a lower form. No path was found."}, {"member": "α-AlF₃(01-12) with one added AlF₃ unit", "note": "F* + Zn(acac)₂ → acac* + ZnF(acac). acac is acetylacetonate. Zn goes to a terminal F of the same Al atom. In r²SCAN+rVV10 this path's own products lie 0.9 eV above the saddle. No path was converged up to one of its minima, so a higher saddle may lie there. In r²SCAN+rVV10 another proposed path, which wasn't followed, has a saddle 1.0 eV lower. Only a part of the step has a saddle."}, {"member": "α-cristobalite SiO₂(101) with 4.9 F per nm²", "note": "F* + Zn(acac)₂ → acac* + ZnF(acac). acac is acetylacetonate. Zn goes to a terminal F of the same Si atom. No path was found."}, {"member": "β-ZrF₄(100)", "note": "F* + Zn(acac)₂ → acac* + ZnF(acac). acac is acetylacetonate. Zn goes to a terminal F of the same Zr atom. No path was found."}], "agreement": {"margin": 0.03, "all methods but RPBE": {"on_each_member's_sign": {"agree": 2, "disagree": 0}, "on_each_pair's_order": {"agree": 1, "disagree": 0}}, "all methods": {"on_each_member's_sign": {"agree": 2, "disagree": 0}, "on_each_pair's_order": {"agree": 1, "disagree": 0}}, "HSE06-D3(BJ) against r²SCAN+rVV10": {"on_each_member's_sign": {"agree": 2, "disagree": 0}, "on_each_pair's_order": {"agree": 1, "disagree": 0}, "mean_difference": -0.015, "mean_absolute_difference_as_percent_of_the_mean_size": 1.6, "mean_absolute_difference_in_changes_between_members_as_percent_of_their_mean_size": 5.6}, "rev-vdW-DF2 against r²SCAN+rVV10": {"on_each_member's_sign": {"agree": 2, "disagree": 0}, "on_each_pair's_order": {"agree": 1, "disagree": 0}, "mean_difference": -0.05, "mean_absolute_difference_as_percent_of_the_mean_size": 5.3, "mean_absolute_difference_in_changes_between_members_as_percent_of_their_mean_size": 22.2}, "RPBE against r²SCAN+rVV10": {"on_each_member's_sign": {"agree": 2, "disagree": 0}, "on_each_pair's_order": {"agree": 1, "disagree": 0}, "mean_difference": -0.025, "mean_absolute_difference_as_percent_of_the_mean_size": 8.9, "mean_absolute_difference_in_changes_between_members_as_percent_of_their_mean_size": 94.4}}}, {"quantity": "the largest rise on the whole way from the reactants to the products, any desorption included, in eV", "methods_and_checks": ["A model of a step in thermal atomic layer etching. Materials and reagents are varied systematically, so this pair needn't be a known or workable etch. A star marks what is bound to the surface. Each gas is the one written molecule, though some would condense or form dimers, as those of Al and Ga do strongly. Plane-wave PAW DFT on slabs in the DFT code, with no zero-point terms. A learned potential proposed the structures, r²SCAN+rVV10 converged them, and any other method is a single point on those. This sort missed our check against the temperatures at which chlorosilanes begin to exchange Cl for F on fluoride powders, which tests only an order. Over 14 cases, the path's highest point over the free reagent in r²SCAN+rVV10 put 16 of 22 like pairs (73%) in the measured order, where the mark was 75% and chance gives 50%. No other reagent or sort of surface was tested. Si(CH₃)₄, which doesn't react, lay above SiCl₄ on 5 of the 5 fluorides that have both values, where the mark was 5 of 6. No single step's measured barrier was found. RPBE has no dispersion term, so can put a state that dispersion binds, as it does a large adsorbed molecule, far too high. The methods' agreement is therefore also counted without it. A search with twice the effort and another seed led DFT to a highest saddle or a product over 0.1 eV lower in 8 of 28 repeated cases (by up to 1.19 eV), and to another sort of outcome in 3. On bare oxides alone, it found a lower one in 4 of 7. "], "members": [{"member": "LaF₃(0001)", "note": "F* + Zn(acac)₂ → acac* + ZnF(acac). acac is acetylacetonate. Zn goes to a bridging F of the same La atom. The Zn–F bond is already made at the path's start, and its forming may have a barrier. In r²SCAN+rVV10 this path's own products lie 1.7 eV above the saddle. It runs up to products 0.2 eV above their lowest form.", "r²SCAN+rVV10": 2.74, "HSE06-D3(BJ)": 2.72, "rev-vdW-DF2": 2.28, "RPBE": 1.56, "ωB97M-V": 2.7}, {"member": "LiF(100)", "note": "F* + Zn(acac)₂ → acac* + ZnF(acac). acac is acetylacetonate. Zn goes to a bridging F that isn't bonded to that Li atom. Once the gas had left, the ligand moved to another atom. The path was followed only to where the leaving halogen is still bonded to the surface, so a saddle may follow, and the rise may be larger. No saddle was found on its path. Its own record lists a doubt. Its path starts with one bond already parted, for which no saddle was located.", "r²SCAN+rVV10": 2.85, "HSE06-D3(BJ)": 2.92, "rev-vdW-DF2": 2.31, "RPBE": 1.62, "ωB97M-V": 2.72}, {"member": "fluorinated wurtzite ZnO(10-10), with 11.9 F per nm²", "note": "F* + Zn(acac)₂ → acac* + ZnF(acac). acac is acetylacetonate. Zn goes to a bridging F of the same Zn atom. The Zn–F bond is already made at the path's start, and its forming may have a barrier. In r²SCAN+rVV10 this path's own products lie 1.0 eV above the saddle. No path was converged up to one of its minima, so a higher saddle may lie there. A second try's path, which wasn't taken, has its top 0.6 eV lower in r²SCAN+rVV10, so there may be an easier way. It's on the prepared surface, which can rebuild to a lower form. Its path ends far above the lowest product."}, {"member": "fluorinated β-Ga₂O₃(010), with 11.6 F per nm²", "note": "F* + Zn(acac)₂ → acac* + ZnF(acac). acac is acetylacetonate. Zn goes to a terminal F that isn't bonded to that Ga atom. It's on the prepared surface, which can rebuild to a lower form. No path was found."}, {"member": "α-AlF₃(01-12) with one added AlF₃ unit", "note": "F* + Zn(acac)₂ → acac* + ZnF(acac). acac is acetylacetonate. Zn goes to a terminal F of the same Al atom. In r²SCAN+rVV10 this path's own products lie 0.9 eV above the saddle. No path was converged up to one of its minima, so a higher saddle may lie there. In r²SCAN+rVV10 another proposed path, which wasn't followed, has a saddle 1.0 eV lower. Its path ends far above the lowest product."}, {"member": "α-cristobalite SiO₂(101) with 4.9 F per nm²", "note": "F* + Zn(acac)₂ → acac* + ZnF(acac). acac is acetylacetonate. Zn goes to a terminal F of the same Si atom. No path was found."}, {"member": "β-ZrF₄(100)", "note": "F* + Zn(acac)₂ → acac* + ZnF(acac). acac is acetylacetonate. Zn goes to a terminal F of the same Zr atom. No path was found."}], "agreement": {"margin": 0.03, "all methods but RPBE": {"on_each_member's_sign": {"agree": 2, "disagree": 0}, "on_each_pair's_order": {"agree": 0, "disagree": 0, "too_close_to_tell": 1}}, "all methods": {"on_each_member's_sign": {"agree": 2, "disagree": 0}, "on_each_pair's_order": {"agree": 0, "disagree": 0, "too_close_to_tell": 1}}, "HSE06-D3(BJ) against r²SCAN+rVV10": {"on_each_member's_sign": {"agree": 2, "disagree": 0}, "on_each_pair's_order": {"agree": 1, "disagree": 0}, "mean_difference": 0.025, "mean_absolute_difference_as_percent_of_the_mean_size": 1.6, "mean_absolute_difference_in_changes_between_members_as_percent_of_their_mean_size": 81.8}, "rev-vdW-DF2 against r²SCAN+rVV10": {"on_each_member's_sign": {"agree": 2, "disagree": 0}, "on_each_pair's_order": {"agree": 0, "disagree": 0, "too_close_to_tell": 1}, "mean_difference": -0.5, "mean_absolute_difference_as_percent_of_the_mean_size": 17.9, "mean_absolute_difference_in_changes_between_members_as_percent_of_their_mean_size": 72.7}, "ωB97M-V against r²SCAN+rVV10": {"on_each_member's_sign": {"agree": 2, "disagree": 0}, "on_each_pair's_order": {"agree": 0, "disagree": 0, "too_close_to_tell": 1}, "mean_difference": -0.085, "mean_absolute_difference_as_percent_of_the_mean_size": 3.0, "mean_absolute_difference_in_changes_between_members_as_percent_of_their_mean_size": 81.8}, "RPBE against r²SCAN+rVV10": {"on_each_member's_sign": {"agree": 2, "disagree": 0}, "on_each_pair's_order": {"agree": 1, "disagree": 0}, "mean_difference": -1.21, "mean_absolute_difference_as_percent_of_the_mean_size": 43.1, "mean_absolute_difference_in_changes_between_members_as_percent_of_their_mean_size": 45.5}}}, {"quantity": "the saddle's energy from the gas, in eV", "methods_and_checks": ["A model of a step in thermal atomic layer etching. Materials and reagents are varied systematically, so this pair needn't be a known or workable etch. A star marks what is bound to the surface. Each gas is the one written molecule, though some would condense or form dimers, as those of Al and Ga do strongly. Plane-wave PAW DFT on slabs in the DFT code, with no zero-point terms. A learned potential proposed the structures, r²SCAN+rVV10 converged them, and any other method is a single point on those. This sort missed our check against the temperatures at which chlorosilanes begin to exchange Cl for F on fluoride powders, which tests only an order. Over 14 cases, the path's highest point over the free reagent in r²SCAN+rVV10 put 16 of 22 like pairs (73%) in the measured order, where the mark was 75% and chance gives 50%. No other reagent or sort of surface was tested. Si(CH₃)₄, which doesn't react, lay above SiCl₄ on 5 of the 5 fluorides that have both values, where the mark was 5 of 6. No single step's measured barrier was found. RPBE has no dispersion term, so can put a state that dispersion binds, as it does a large adsorbed molecule, far too high. The methods' agreement is therefore also counted without it. A search with twice the effort and another seed led DFT to a highest saddle or a product over 0.1 eV lower in 8 of 28 repeated cases (by up to 1.19 eV), and to another sort of outcome in 3. On bare oxides alone, it found a lower one in 4 of 7. "], "members": [{"member": "LaF₃(0001)", "note": "F* + Zn(acac)₂ → acac* + ZnF(acac). acac is acetylacetonate. Zn goes to a bridging F of the same La atom. The Zn–F bond is already made at the path's start, and its forming may have a barrier. In r²SCAN+rVV10 this path's own products lie 1.7 eV above the saddle.", "r²SCAN+rVV10": -0.96, "HSE06-D3(BJ)": -1.01, "rev-vdW-DF2": -0.58, "RPBE": 1.49, "ωB97M-V": -1.06}, {"member": "LiF(100)", "note": "F* + Zn(acac)₂ → acac* + ZnF(acac). acac is acetylacetonate. Zn goes to a bridging F that isn't bonded to that Li atom. Once the gas had left, the ligand moved to another atom. The path rises with no saddle."}, {"member": "fluorinated wurtzite ZnO(10-10), with 11.9 F per nm²", "note": "F* + Zn(acac)₂ → acac* + ZnF(acac). acac is acetylacetonate. Zn goes to a bridging F of the same Zn atom. The Zn–F bond is already made at the path's start, and its forming may have a barrier. In r²SCAN+rVV10 this path's own products lie 1.0 eV above the saddle. No path was converged up to one of its minima, so a higher saddle may lie there. A second try's path, which wasn't taken, has its top 0.6 eV lower in r²SCAN+rVV10, so there may be an easier way. It's on the prepared surface, which can rebuild to a lower form. Its own record lists a doubt. Its saddle is very loose, or another motion's.", "r²SCAN+rVV10": -0.93, "HSE06-D3(BJ)": -0.71, "rev-vdW-DF2": -0.42, "RPBE": 1.55}, {"member": "fluorinated β-Ga₂O₃(010), with 11.6 F per nm²", "note": "F* + Zn(acac)₂ → acac* + ZnF(acac). acac is acetylacetonate. Zn goes to a terminal F that isn't bonded to that Ga atom. It's on the prepared surface, which can rebuild to a lower form. No path was found."}, {"member": "α-AlF₃(01-12) with one added AlF₃ unit", "note": "F* + Zn(acac)₂ → acac* + ZnF(acac). acac is acetylacetonate. Zn goes to a terminal F of the same Al atom. In r²SCAN+rVV10 this path's own products lie 0.9 eV above the saddle. No path was converged up to one of its minima, so a higher saddle may lie there. In r²SCAN+rVV10 another proposed path, which wasn't followed, has a saddle 1.0 eV lower. Only a part of the step has a saddle."}, {"member": "α-cristobalite SiO₂(101) with 4.9 F per nm²", "note": "F* + Zn(acac)₂ → acac* + ZnF(acac). acac is acetylacetonate. Zn goes to a terminal F of the same Si atom. No path was found."}, {"member": "β-ZrF₄(100)", "note": "F* + Zn(acac)₂ → acac* + ZnF(acac). acac is acetylacetonate. Zn goes to a terminal F of the same Zr atom. No path was found."}], "agreement": {"margin": 0.03, "all methods but RPBE": {"on_each_member's_sign": {"agree": 2, "disagree": 0}, "on_each_pair's_order": {"agree": 0, "disagree": 0, "too_close_to_tell": 1}}, "all methods": {"on_each_member's_sign": {"agree": 0, "disagree": 2}, "on_each_pair's_order": {"agree": 0, "disagree": 0, "too_close_to_tell": 1}}, "HSE06-D3(BJ) against r²SCAN+rVV10": {"on_each_member's_sign": {"agree": 2, "disagree": 0}, "on_each_pair's_order": {"agree": 0, "disagree": 0, "too_close_to_tell": 1}, "mean_difference": 0.085, "mean_absolute_difference_as_percent_of_the_mean_size": 14.3, "mean_absolute_difference_in_changes_between_members_as_percent_of_their_mean_size": null}, "rev-vdW-DF2 against r²SCAN+rVV10": {"on_each_member's_sign": {"agree": 2, "disagree": 0}, "on_each_pair's_order": {"agree": 0, "disagree": 0, "too_close_to_tell": 1}, "mean_difference": 0.445, "mean_absolute_difference_as_percent_of_the_mean_size": 47.1, "mean_absolute_difference_in_changes_between_members_as_percent_of_their_mean_size": null}, "RPBE against r²SCAN+rVV10": {"on_each_member's_sign": {"agree": 0, "disagree": 2}, "on_each_pair's_order": {"agree": 0, "disagree": 0, "too_close_to_tell": 1}, "mean_difference": 2.46, "mean_absolute_difference_as_percent_of_the_mean_size": 260.8, "mean_absolute_difference_in_changes_between_members_as_percent_of_their_mean_size": null}}}, {"quantity": "the adsorption energy, in eV", "methods_and_checks": ["A model of a step in thermal atomic layer etching. Materials and reagents are varied systematically, so this pair needn't be a known or workable etch. A star marks what is bound to the surface. Each gas is the one written molecule, though some would condense or form dimers, as those of Al and Ga do strongly. Plane-wave PAW DFT on slabs in the DFT code, with no zero-point terms. A learned potential proposed the structures, r²SCAN+rVV10 converged them, and any other method is a single point on those. This sort missed our check against the temperatures at which chlorosilanes begin to exchange Cl for F on fluoride powders, which tests only an order. Over 14 cases, the path's highest point over the free reagent in r²SCAN+rVV10 put 16 of 22 like pairs (73%) in the measured order, where the mark was 75% and chance gives 50%. No other reagent or sort of surface was tested. Si(CH₃)₄, which doesn't react, lay above SiCl₄ on 5 of the 5 fluorides that have both values, where the mark was 5 of 6. No single step's measured barrier was found. RPBE has no dispersion term, so can put a state that dispersion binds, as it does a large adsorbed molecule, far too high. The methods' agreement is therefore also counted without it. A search with twice the effort and another seed led DFT to a highest saddle or a product over 0.1 eV lower in 8 of 28 repeated cases (by up to 1.19 eV), and to another sort of outcome in 3. On bare oxides alone, it found a lower one in 4 of 7. "], "members": [{"member": "LaF₃(0001)", "note": "F* + Zn(acac)₂ → acac* + ZnF(acac). acac is acetylacetonate. The gas is bound as an adduct, by its Zn to the surface's F.", "r²SCAN+rVV10": -2.0, "HSE06-D3(BJ)": -2.04, "rev-vdW-DF2": -1.56, "RPBE": 0.39, "ωB97M-V": -2.1}, {"member": "LiF(100)", "note": "F* + Zn(acac)₂ → acac* + ZnF(acac). acac is acetylacetonate. The gas is bound as an adduct, by its Zn to the surface's F. Once the gas had left, the ligand moved to another atom. Its own record lists a doubt. Its path starts with one bond already parted, for which no saddle was located.", "r²SCAN+rVV10": -1.26, "HSE06-D3(BJ)": -1.57, "rev-vdW-DF2": -0.86, "RPBE": 0.88, "ωB97M-V": -1.2}, {"member": "fluorinated wurtzite ZnO(10-10), with 11.9 F per nm²", "note": "F* + Zn(acac)₂ → acac* + ZnF(acac). acac is acetylacetonate. The gas is bound as an adduct, by its Zn to the surface's F. It's on the prepared surface, which can rebuild to a lower form. Its own record lists a doubt.", "r²SCAN+rVV10": -1.79, "HSE06-D3(BJ)": -1.56, "rev-vdW-DF2": -1.26, "RPBE": 0.81}, {"member": "fluorinated β-Ga₂O₃(010), with 11.6 F per nm²", "note": "F* + Zn(acac)₂ → acac* + ZnF(acac). acac is acetylacetonate. The gas is bound as an adduct, by its Zn to the surface's F. It's on the prepared surface, which can rebuild to a lower form.", "r²SCAN+rVV10": -2.46, "HSE06-D3(BJ)": -2.28, "rev-vdW-DF2": -1.87, "RPBE": -0.02, "ωB97M-V": -2.43}, {"member": "α-AlF₃(01-12) with one added AlF₃ unit", "note": "No reliable value was found."}, {"member": "α-cristobalite SiO₂(101) with 4.9 F per nm²", "note": "F* + Zn(acac)₂ → acac* + ZnF(acac). acac is acetylacetonate.", "r²SCAN+rVV10": -0.6, "HSE06-D3(BJ)": -0.64, "rev-vdW-DF2": -0.46, "RPBE": 0.53, "ωB97M-V": -0.62}, {"member": "β-ZrF₄(100)", "note": "F* + Zn(acac)₂ → acac* + ZnF(acac). acac is acetylacetonate. The gas is bound as an adduct, by its Zn to the surface's F.", "r²SCAN+rVV10": -1.91, "HSE06-D3(BJ)": -1.8, "rev-vdW-DF2": -1.46, "RPBE": 0.27, "ωB97M-V": -1.94}], "agreement": {"margin": 0.03, "all methods but RPBE": {"on_each_member's_sign": {"agree": 6, "disagree": 0}, "on_each_pair's_order": {"agree": 14, "disagree": 0, "too_close_to_tell": 1}}, "all methods": {"on_each_member's_sign": {"agree": 0, "disagree": 5, "too_close_to_tell": 1}, "on_each_pair's_order": {"agree": 11, "disagree": 3, "too_close_to_tell": 1}}, "HSE06-D3(BJ) against r²SCAN+rVV10": {"on_each_member's_sign": {"agree": 6, "disagree": 0}, "on_each_pair's_order": {"agree": 14, "disagree": 0, "too_close_to_tell": 1}, "mean_difference": 0.0217, "mean_absolute_difference_as_percent_of_the_mean_size": 9.1, "mean_absolute_difference_in_changes_between_members_as_percent_of_their_mean_size": 30.2}, "rev-vdW-DF2 against r²SCAN+rVV10": {"on_each_member's_sign": {"agree": 6, "disagree": 0}, "on_each_pair's_order": {"agree": 15, "disagree": 0}, "mean_difference": 0.425, "mean_absolute_difference_as_percent_of_the_mean_size": 25.4, "mean_absolute_difference_in_changes_between_members_as_percent_of_their_mean_size": 22.8}, "ωB97M-V against r²SCAN+rVV10": {"on_each_member's_sign": {"agree": 5, "disagree": 0}, "on_each_pair's_order": {"agree": 10, "disagree": 0}, "mean_difference": -0.012, "mean_absolute_difference_as_percent_of_the_mean_size": 2.9, "mean_absolute_difference_in_changes_between_members_as_percent_of_their_mean_size": 8.5}, "RPBE against r²SCAN+rVV10": {"on_each_member's_sign": {"agree": 0, "disagree": 5, "too_close_to_tell": 1}, "on_each_pair's_order": {"agree": 12, "disagree": 3}, "mean_difference": 2.15, "mean_absolute_difference_as_percent_of_the_mean_size": 128.5, "mean_absolute_difference_in_changes_between_members_as_percent_of_their_mean_size": 72.7}}}, {"quantity": "the reaction energy, in eV", "methods_and_checks": ["A model of a step in thermal atomic layer etching. Materials and reagents are varied systematically, so this pair needn't be a known or workable etch. A star marks what is bound to the surface. Each gas is the one written molecule, though some would condense or form dimers, as those of Al and Ga do strongly. Plane-wave PAW DFT on slabs in the DFT code, with no zero-point terms. A learned potential proposed the structures, r²SCAN+rVV10 converged them, and any other method is a single point on those. This sort missed our check against the temperatures at which chlorosilanes begin to exchange Cl for F on fluoride powders, which tests only an order. Over 14 cases, the path's highest point over the free reagent in r²SCAN+rVV10 put 16 of 22 like pairs (73%) in the measured order, where the mark was 75% and chance gives 50%. No other reagent or sort of surface was tested. Si(CH₃)₄, which doesn't react, lay above SiCl₄ on 5 of the 5 fluorides that have both values, where the mark was 5 of 6. No single step's measured barrier was found. RPBE has no dispersion term, so can put a state that dispersion binds, as it does a large adsorbed molecule, far too high. The methods' agreement is therefore also counted without it. A search with twice the effort and another seed led DFT to a highest saddle or a product over 0.1 eV lower in 8 of 28 repeated cases (by up to 1.19 eV), and to another sort of outcome in 3. On bare oxides alone, it found a lower one in 4 of 7. "], "members": [{"member": "LaF₃(0001)", "note": "F* + Zn(acac)₂ → acac* + ZnF(acac). acac is acetylacetonate. The surface after is in the lowest form that was found with the ligand on that atom, and not the path's own.", "r²SCAN+rVV10": 0.54, "rev-vdW-DF2": 0.47, "RPBE": 0.99, "HSE06-D3(BJ)": 0.39, "ωB97M-V": 0.44}, {"member": "LiF(100)", "note": "F* + Zn(acac)₂ → acac* + ZnF(acac). acac is acetylacetonate. Once the gas had left, the ligand moved to another atom. Its own record lists a doubt.", "r²SCAN+rVV10": 1.59, "HSE06-D3(BJ)": 1.35, "rev-vdW-DF2": 1.45, "RPBE": 1.62, "ωB97M-V": 1.52}, {"member": "fluorinated wurtzite ZnO(10-10), with 11.9 F per nm²", "note": "F* + Zn(acac)₂ → acac* + ZnF(acac). acac is acetylacetonate. It's on the prepared surface, which can rebuild to a lower form. The surface after is in the lowest form that was found with the ligand on that atom, and not the path's own. In that form, 1 of the surface's own O has changed site. That state's energy includes this, on which the methods can differ much. Its own record lists a doubt.", "r²SCAN+rVV10": -0.66, "rev-vdW-DF2": -0.47, "RPBE": 0.65, "HSE06-D3(BJ)": -0.5, "ωB97M-V": -0.74}, {"member": "fluorinated β-Ga₂O₃(010), with 11.6 F per nm²", "note": "F* + Zn(acac)₂ → acac* + ZnF(acac). acac is acetylacetonate. It's on the prepared surface, which can rebuild to a lower form. The surface after is in the lowest form that was found with the ligand on that atom, and not the path's own. ", "r²SCAN+rVV10": -0.5, "rev-vdW-DF2": -0.46, "RPBE": 0.15, "HSE06-D3(BJ)": -0.54, "ωB97M-V": -0.54}, {"member": "α-AlF₃(01-12) with one added AlF₃ unit", "note": "F* + Zn(acac)₂ → acac* + ZnF(acac). acac is acetylacetonate. The surface after is in the lowest form that was found with the ligand on that atom, and not the path's own. r²SCAN+rVV10 chose that product, and in RPBE the path's own is lower. Its own record lists a doubt.", "r²SCAN+rVV10": -0.24, "rev-vdW-DF2": -0.22, "RPBE": 0.78, "HSE06-D3(BJ)": -0.13, "ωB97M-V": -0.35}, {"member": "α-cristobalite SiO₂(101) with 4.9 F per nm²", "note": "F* + Zn(acac)₂ → acac* + ZnF(acac). acac is acetylacetonate.", "r²SCAN+rVV10": 1.02, "HSE06-D3(BJ)": 0.94, "rev-vdW-DF2": 0.89, "RPBE": 1.42, "ωB97M-V": 0.9}, {"member": "β-ZrF₄(100)", "note": "F* + Zn(acac)₂ → acac* + ZnF(acac). acac is acetylacetonate.", "r²SCAN+rVV10": -0.54, "HSE06-D3(BJ)": -0.56, "rev-vdW-DF2": -0.47, "RPBE": 0.28, "ωB97M-V": -0.61}], "agreement": {"margin": 0.03, "all methods but RPBE": {"on_each_member's_sign": {"agree": 7, "disagree": 0}, "on_each_pair's_order": {"agree": 18, "disagree": 2, "too_close_to_tell": 1}}, "all methods": {"on_each_member's_sign": {"agree": 3, "disagree": 4}, "on_each_pair's_order": {"agree": 18, "disagree": 3}}, "rev-vdW-DF2 against r²SCAN+rVV10": {"on_each_member's_sign": {"agree": 7, "disagree": 0}, "on_each_pair's_order": {"agree": 18, "disagree": 0, "too_close_to_tell": 3}, "mean_difference": -0.00286, "mean_absolute_difference_as_percent_of_the_mean_size": 13.0, "mean_absolute_difference_in_changes_between_members_as_percent_of_their_mean_size": 13.7}, "HSE06-D3(BJ) against r²SCAN+rVV10": {"on_each_member's_sign": {"agree": 7, "disagree": 0}, "on_each_pair's_order": {"agree": 18, "disagree": 2, "too_close_to_tell": 1}, "mean_difference": -0.0371, "mean_absolute_difference_as_percent_of_the_mean_size": 15.7, "mean_absolute_difference_in_changes_between_members_as_percent_of_their_mean_size": 16.3}, "ωB97M-V against r²SCAN+rVV10": {"on_each_member's_sign": {"agree": 7, "disagree": 0}, "on_each_pair's_order": {"agree": 21, "disagree": 0}, "mean_difference": -0.0843, "mean_absolute_difference_as_percent_of_the_mean_size": 11.6, "mean_absolute_difference_in_changes_between_members_as_percent_of_their_mean_size": 3.2}, "RPBE against r²SCAN+rVV10": {"on_each_member's_sign": {"agree": 3, "disagree": 4}, "on_each_pair's_order": {"agree": 18, "disagree": 3}, "mean_difference": 0.669, "mean_absolute_difference_as_percent_of_the_mean_size": 91.9, "mean_absolute_difference_in_changes_between_members_as_percent_of_their_mean_size": 50.0}}}]}